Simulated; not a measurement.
{"formula": "Y2MgCu9", "space_group": "R-3m", "property": "relaxed structure and formation energy", "method": {"name": "r²SCAN", "program": "dft", "known_error": "On alloys and other crystals with few anions or none in our tests, it missed measured formation enthalpies by 0.05 eV per atom and volumes by 1.5% on average. Its competing phases and elements may have used any of our builds. Put on one zero, their energies agreed within 0.13 meV per atom in nine of ten, but about one magnetic run in fifty ended in another state."}, "notes": ["A learned potential took the relaxation's first steps, and DFT finished it. No distortion of lower symmetry was looked for, except any that an order of spins or orbitals brings, so the crystal may be unstable against one.", "The hull is built from a list of measured and predicted phases of these elements, in the same method. Most of those were relaxed by a learned potential and then loosely by DFT, which in a few left the potential's cell as it was.", "In our tests the cohesive energies of 22 transition metals missed by 0.4 eV per atom on average, and a compound carries its elements' errors in proportion.", "The states at the Fermi level are averaged over about 0.1 eV.", "A label such as Cu1 counts that element's sites, in the structure's order.", "The formation energy is relative to hcp Y (ferromagnetic in r²SCAN, unlike the real metal; the moments lower that metal by about 40 meV per Y atom), hcp Mg and fcc Cu.", "Our list of phases has no other structure of this formula, so none was compared."], "values": {"formation_energy_eV_per_atom": -0.117, "energy_above_hull_meV_per_atom": 92, "cohesive_energy_eV_per_atom": 3.87, "band_gap_eV": 0.0, "states_at_fermi_level_per_eV_per_atom": 0.48, "unenhanced_sommerfeld_coefficient_mJ_per_K2_per_mol_of_atoms": 1.13, "density_g_per_cm3": 7.11, "volume_Å3_per_atom": 15.07, "magnetic_order": "none", "dimensions_of_bonding": 3, "is_polar": false, "nearest_neighbours_Å": {"Cu–Cu": 2.45, "Y–Cu": 2.87, "Mg–Cu": 2.91}, "neighbours": {"Y": "12 Cu (6 at 2.87, 3 at 3.00 and 3 at 3.21 Å), 3 Y at 3.27 Å and 1 Mg at 3.37 Å", "Mg": "18 Cu (6 at 2.91 and 12 at 3.21 Å) and 2 Y at 3.37 Å", "Cu1": "6 Cu at 2.57 Å and 6 Y at 3.00 Å [icosahedron]", "Cu2": "9 Cu (3 at 2.45, 3 at 2.48 and 3 at 2.91 Å) and 3 Mg at 2.91 Å", "Cu3": "7 Cu at 2.45 to 2.57 Å, 3 Y (2 at 2.87 and 1 at 3.21 Å) and 2 Mg at 3.21 Å [distorted icosahedron]"}, "lowest_mixture_of_other_formulas": [{"formula": "YCu5", "space_group": "P6/mmm", "share_of_atoms": 0.5, "formation_energy_eV_per_atom": -0.194, "structure_is_from": "the Materials Project"}, {"formula": "YMgCu4", "space_group": "F-43m", "share_of_atoms": 0.5, "formation_energy_eV_per_atom": -0.224, "structure_is_from": "the Materials Project"}], "energy_above_that_mixture_meV_per_atom": 92}, "structure": {"cell": {"a": 5.039, "c": 24.665}, "sites": [["Y", "6c", 0, 0, 0.1366], ["Mg", "3a", 0, 0, 0], ["Cu", "3b", 0, 0, 0.5], ["Cu", "6c", 0, 0, 0.3328], ["Cu", "18h", 0.1662, 0.8338, 0.2526]], "relaxed_in": "r²SCAN", "before_relaxation": {"source": "a calculated one from the Alexandria database", "space_group": "R-3m", "cell": {"a": 5.123, "c": 24.636}, "sites": [["Y", "6c", 0, 0, 0.1366], ["Mg", "3a", 0, 0, 0], ["Cu", "3b", 0, 0, 0.5], ["Cu", "6c", 0, 0, 0.3328], ["Cu", "18h", 0.1658, 0.8342, 0.252]]}}, "notes_on_the_results": {"notes": ["No lower state came from starting with parallel or opposed spins."]}, "run_times": {"relaxation_and_ground_state": ["The learned potential PET-MAD, first guess at the structure, which DFT may not use (12 atoms): 14 s on 4 vCPUs (AMD EPYC).", "r²SCAN single point, 8 runs (12 atoms): from 15 s (196 k-points, light settings) to 50 s (196 k-points, spin-polarised, light settings) on 4 vCPUs (Intel Xeon), summing to 4.2 min.", "r²SCAN single point, 4 runs (24 atoms, spin-polarised, light settings): from 24 s (98 k-points) to 47 s (128 k-points) on 16 vCPUs (Intel Xeon), summing to 2.4 min.", "r²SCAN relaxation (12 atoms, 256 k-points, 5 steps): 10 s on 16 vCPUs (Intel Xeon).", "r²SCAN single point with band energies (12 atoms, 256 k-points, bands at 150 k-points): 17 s on 16 vCPUs (Intel Xeon).", "Together these used 63 vCPU-minutes."]}}